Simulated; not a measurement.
{"material": "amorphous SiO₂/largely crystalline HfO₂ with an oxide layer of La, at 10.9×10¹⁴ cations/cm²", "family": "thinner and thicker dipole layers between amorphous silica and largely crystalline hafnia", "design": {"dopant": "La", "codopant": null, "share": 50, "cations": 12}, "added_cations_1e14_per_cm2": {"La": 10.88}, "method": "Learned potentials made this structure. NEP89 quenched the two films, and PET-MAD relaxed them, and then, with every mass set to 25 u, melted the middle of the stack at 5000 K, held it at 3200 K for 4.5 ps, cooled it to 1400 K in 9 ps and then to 100 K, and relaxed it. r²SCAN at 500 eV (PAW, Γ point, dipole correction) then relaxed it for up to 12 steps, towards 0.12 eV/Å. Atoms tagged 0 stayed where the potentials put them, and those tagged 2 moved as one body. The undoped stacks' and crystalline oxides' values were calculated beforehand in the DFT code, with the same PAW files. A threshold shift is the vacuum step of a blank, which is the same stack with a layer of HfO₂, less this stack's. The blank's layer has as many cations as this one. What HSE06 adds to the blank is taken from a blank with eight. No cell was tested for whether bonds still join the silica to the hafnia.", "check_against_measurements": "At this dose the method failed its check. With La, Al and Y, mean shifts from the blank were 0.37 V off, where predicting no shift gives 0.29, though the three came out in the measured order. From the stack with no layer, which wasn't the check's zero, they were 0.20 V off. The measured values were interpolated or scaled from other doses, and the other elements and quantities are unchecked at this one. Measured with La alone, in other stacks: −55 mV for each 10¹⁴/cm² (Suarez-Segovia et al., IEEE Electron Device Letters), and −0.35 V from a cap of unknown dose (Sato et al., VLSI Symposium 2008).", "limits": "There is no silicon channel, gate metal or fixed charge, and the layer was put at the interface by hand. The potentials have no explicit long-range electrostatics. PET-MAD's energies favour large dipoles more than r²SCAN's do, so it probably exaggerates differences between layers. The slab's free faces can set its gap. The melt's height is fixed by an assumed volume for each oxide, which the added thickness mostly repeats.", "note": "This is one small glass. Its step scatters from glass to glass by 0.6 to 1.2 V, depending on the layer, so only the mean of many is a prediction. A state's shares are as the DFT code divides it among the atoms, and another division would give other shares.", "zero_of_the_shifts": "The blank only adds HfO₂ to HfO₂, which should shift nothing, yet its vacuum step lies 0.41 ± 0.05 V from that of the stack with no layer, for an unknown cause. So the zero of these shifts is unsure by about that much, and those from the blank were mostly more negative than the measured ones.", "threshold_shift_of_all_cells_V": {"mean": -0.911, "standard_error": 0.063, "cells": 128, "mean_from_the_stack_with_no_layer": -0.501}, "r2SCAN": {"vacuum_step_hafnia_less_silica_eV": -0.062, "slab_gap_eV": 3.806, "highest_filled_state_shares": {"O": 0.95, "Si": 0.0, "Hf": 0.04, "La": 0.0}, "lowest_empty_state_shares": {"O": 0.38, "Si": 0.01, "Hf": 0.24, "La": 0.37}, "threshold_shift_V": -1.693, "largest_force_left_eV_per_angstrom": 0.089, "dopants": {"La": {"effective_coordination_number": 5.41, "oxygen_bond_angstrom": 2.428, "share_of_its_oxygens_on_Si": 0.62, "share_of_its_oxygens_on_Hf": 0.31}}, "Si_O_Si_bridges": 37, "oxygens_on_one_Si": 21, "O_O_bonds": 0}, "structure_from_the_learned_potentials": {"cell_angstrom": [10.5, 10.5, 31.0], "elements": "O Si O Si O O O O O O Si O Si O O O O Si O Si O O O Si O O Si O O O O Si Si Si O O Si O Si O O O O O O O Si Si Si O Si O Si Si O Si O O O O Si O Si Si O O O O O O Si O O Hf O O Hf Hf Hf Hf O Hf O O Hf O Hf Hf Hf Hf O Hf O O O Hf O O Hf Hf O O O O O O O O O O O Hf Hf O O O O O Hf O Hf Hf O Hf Hf O O O Hf O O O O O O O Hf O O O O O O O O O La O La La O O O O La La O O O O La La O O La O La O O O O La La La", "tags": "011100111010010010100100011001100000111000110001110100000111101111111011211212222112122221111221122112222122121211212221211211122221121111121211111111111111111111111111111111", "positions_angstrom": [[3.092, 1.121, 7.558], [0.545, 7.604, 11.67], [5.204, 6.361, 9.789], [5.542, 7.887, 10.276], [2.183, 6.984, 5.766], [3.866, 6.94, 7.807], [8.596, 3.799, 10.559], [10.392, 6.581, 10.564], [1.856, 2.383, 9.416], [9.058, 6.115, 8.476], [2.848, 9.439, 10.747], [5.565, 9.463, 7.399], [1.804, 0.98, 8.523], [0.512, 4.494, 9.051], [3.583, 2.873, 5.744], [0.832, 9.074, 6.405], [3.468, 6.412, 16.739], [8.568, 6.41, 6.965], [2.048, 10.261, 9.569], [7.041, 9.083, 7.961], [3.903, 4.361, 8.041], [9.322, 1.464, 17.32], [1.005, 6.893, 8.078], [4.42, 4.039, 6.526], [9.868, 6.897, 6.076], [6.108, 7.81, 11.801], [7.123, 10.476, 14.865], [9.535, 0.22, 5.397], [8.294, 2.97, 8.026], [5.403, 3.114, 20.032], [4.255, 8.836, 10.14], [8.001, 0.454, 5.93], [0.483, 0.132, 6.132], [3.167, 1.306, 5.952], [6.786, 10.088, 5.192], [8.024, 4.979, 6.343], [3.962, 2.642, 15.551], [5.622, 5.444, 13.013], [6.047, 4.29, 14.102], [7.524, 7.674, 7.207], [7.779, 2.079, 5.751], [0.487, 0.898, 7.578], [6.819, 8.705, 9.542], [6.381, 4.944, 15.533], [7.997, 10.326, 7.459], [5.934, 3.531, 6.733], [3.774, 6.914, 6.163], [8.419, 2.606, 9.58], [1.688, 3.899, 10.036], [1.939, 8.117, 11.064], [7.532, 3.424, 6.675], [3.583, 1.086, 15.406], [3.947, 5.738, 8.914], [5.308, 9.598, 5.802], [4.627, 8.132, 5.451], [0.841, 7.464, 6.554], [4.285, 0.281, 5.385], [8.273, 1.116, 9.99], [7.943, 6.74, 13.42], [10.017, 8.749, 12.134], [2.737, 7.911, 16.866], [4.343, 5.45, 5.698], [0.043, 6.026, 9.05], [6.352, 6.912, 13.173], [7.347, 3.554, 13.456], [0.709, 6.616, 12.961], [4.83, 2.71, 16.936], [2.824, 5.161, 9.984], [8.527, 9.777, 14.454], [1.712, 0.873, 5.32], [8.402, 2.395, 14.039], [4.784, 3.258, 14.265], [3.774, 3.124, 23.802], [6.595, 8.38, 20.711], [2.801, 3.285, 20.185], [8.975, 8.37, 25.756], [1.462, 8.354, 20.279], [10.272, 3.119, 25.384], [2.36, 8.372, 24.284], [5.024, 3.12, 25.386], [6.495, 10.12, 23.994], [6.639, 1.427, 20.446], [7.911, 1.368, 22.09], [9.024, 6.619, 23.798], [9.398, 10.108, 21.668], [8.975, 1.372, 25.756], [10.272, 6.619, 25.384], [10.273, 10.119, 25.385], [7.609, 1.37, 24.281], [1.371, 4.829, 20.46], [5.168, 8.404, 22.113], [4.074, 3.139, 21.705], [0.202, 6.614, 20.092], [9.024, 10.119, 23.799], [3.726, 8.373, 25.76], [6.628, 4.967, 20.34], [10.428, 1.325, 21.828], [3.725, 4.876, 25.76], [2.359, 4.873, 24.285], [4.013, 6.635, 21.7], [7.973, 6.741, 20.108], [0.916, 4.87, 25.806], [3.725, 1.373, 25.759], [8.975, 4.871, 25.757], [1.247, 6.622, 23.995], [10.383, 4.844, 21.883], [9.026, 3.12, 23.798], [6.168, 8.369, 25.804], [2.083, 1.53, 18.307], [6.497, 3.119, 23.996], [0.421, 5.946, 15.609], [5.023, 10.119, 25.385], [1.437, 1.342, 20.247], [2.735, 6.54, 20.156], [6.168, 1.37, 25.807], [2.182, 8.156, 15.316], [1.246, 3.12, 23.997], [1.246, 10.122, 23.996], [7.61, 4.87, 24.281], [5.161, 1.365, 21.881], [2.359, 1.371, 24.285], [9.298, 6.611, 21.679], [8.809, 1.546, 12.752], [7.609, 8.37, 24.281], [4.016, 10.123, 21.696], [2.643, 4.889, 22.173], [6.47, 9.872, 16.202], [3.774, 10.121, 23.801], [5.023, 6.619, 25.384], [6.496, 6.619, 23.994], [3.775, 6.623, 23.8], [10.465, 8.372, 21.798], [7.908, 3.163, 20.116], [0.917, 8.37, 25.808], [6.67, 1.126, 18.433], [2.634, 1.349, 22.022], [9.304, 3.082, 21.626], [5.166, 4.901, 21.798], [7.878, 4.929, 22.079], [0.917, 1.369, 25.808], [2.625, 8.38, 22.05], [6.168, 4.869, 25.806], [5.438, 6.804, 20.16], [5.44, 10.029, 20.125], [6.234, 5.116, 18.305], [0.231, 10.092, 19.935], [2.32, 5.747, 14.65], [3.159, 10.167, 12.128], [0.506, 2.924, 16.992], [4.032, 9.676, 14.179], [7.932, 8.338, 22.202], [0.235, 3.056, 20.085], [5.52, 7.643, 14.368], [7.492, 1.591, 15.155], [9.735, 7.826, 14.603], [8.123, 10.14, 11.866], [2.81, 10.051, 20.051], [7.981, 9.993, 20.189], [6.212, 10.424, 13.519], [1.466, 4.78, 18.371], [9.696, 4.562, 12.427], [7.336, 3.147, 17.337], [4.04, 8.884, 17.013], [9.231, 4.293, 17.537], [10.048, 6.29, 17.831], [2.709, 3.656, 15.829], [4.233, 0.455, 17.996], [9.657, 3.238, 14.575], [8.449, 7.736, 16.72], [1.605, 8.072, 18.032], [1.169, 3.866, 11.555], [6.172, 7.076, 16.61], [3.769, 4.48, 18.196], [8.473, 10.124, 17.848]]}, "structure_after_r2SCAN": {"cell_angstrom": [10.5, 10.5, 31.0], "elements": "O Si O Si O O O O O O Si O Si O O O O Si O Si O O O Si O O Si O O O O Si Si Si O O Si O Si O O O O O O O Si Si Si O Si O Si Si O Si O O O O Si O Si Si O O O O O O Si O O Hf O O Hf Hf Hf Hf O Hf O O Hf O Hf Hf Hf Hf O Hf O O O Hf O O Hf Hf O O O O O O O O O O O Hf Hf O O O O O Hf O Hf Hf O Hf Hf O O O Hf O O O O O O O Hf O O O O O O O O O La O La La O O O O La La O O O O La La O O La O La O O O O La La La", "tags": "011100111010010010100100011001100000111000110001110100000111101111111011211212222112122221111221122112222122121211212221211211122221121111121211111111111111111111111111111111", "positions_angstrom": [[3.092, 1.121, 7.558], [0.587, 7.609, 11.601], [5.217, 6.364, 9.77], [5.555, 7.896, 10.256], [2.183, 6.984, 5.766], [3.866, 6.94, 7.807], [8.614, 3.848, 10.537], [10.397, 6.551, 10.551], [1.869, 2.375, 9.408], [9.058, 6.115, 8.476], [2.86, 9.409, 10.695], [5.565, 9.463, 7.399], [1.804, 0.98, 8.523], [0.549, 4.486, 9.007], [3.583, 2.873, 5.744], [0.832, 9.074, 6.405], [3.579, 6.545, 16.705], [8.568, 6.41, 6.965], [2.045, 10.246, 9.536], [7.041, 9.083, 7.961], [3.903, 4.361, 8.041], [9.452, 1.642, 17.24], [1.005, 6.893, 8.078], [4.42, 4.039, 6.526], [9.868, 6.897, 6.076], [6.112, 7.869, 11.776], [7.194, 10.547, 14.818], [9.535, 0.22, 5.397], [8.294, 2.97, 8.026], [5.529, 3.3, 19.926], [4.279, 8.85, 10.077], [8.001, 0.454, 5.93], [0.483, 0.132, 6.132], [3.167, 1.306, 5.952], [6.786, 10.088, 5.192], [8.024, 4.979, 6.343], [4.048, 2.74, 15.447], [5.698, 5.501, 12.928], [6.119, 4.367, 14.035], [7.524, 7.674, 7.207], [7.779, 2.079, 5.751], [0.487, 0.898, 7.578], [6.841, 8.696, 9.528], [6.419, 5.056, 15.454], [7.997, 10.326, 7.459], [5.934, 3.531, 6.733], [3.774, 6.914, 6.163], [8.352, 2.646, 9.597], [1.698, 3.891, 10.024], [1.971, 8.062, 10.928], [7.532, 3.424, 6.675], [3.653, 1.184, 15.336], [3.947, 5.738, 8.914], [5.308, 9.598, 5.802], [4.627, 8.132, 5.451], [0.841, 7.464, 6.554], [4.285, 0.281, 5.385], [8.097, 1.168, 9.991], [7.983, 6.851, 13.378], [10.077, 8.779, 12.029], [2.857, 8.044, 16.812], [4.343, 5.45, 5.698], [0.046, 6.005, 9.038], [6.387, 6.979, 13.146], [7.45, 3.638, 13.437], [0.788, 6.655, 12.904], [4.923, 2.834, 16.824], [2.839, 5.153, 9.986], [8.602, 9.863, 14.395], [1.712, 0.873, 5.32], [8.486, 2.453, 14.008], [4.887, 3.302, 14.15], [3.946, 3.329, 23.702], [6.742, 8.579, 20.619], [2.929, 3.482, 20.116], [9.147, 8.576, 25.657], [1.611, 8.557, 20.2], [10.444, 3.324, 25.285], [2.532, 8.577, 24.184], [5.196, 3.325, 25.286], [6.667, 10.325, 23.894], [6.787, 1.618, 20.349], [8.072, 1.571, 21.985], [9.196, 6.824, 23.699], [9.553, 10.316, 21.567], [9.146, 1.578, 25.656], [10.443, 6.824, 25.284], [10.445, 10.324, 25.286], [7.781, 1.575, 24.181], [1.514, 5.033, 20.391], [5.334, 8.607, 22.026], [4.228, 3.328, 21.612], [0.356, 6.816, 20.031], [9.196, 10.324, 23.699], [3.898, 8.578, 25.66], [6.77, 5.162, 20.251], [10.589, 1.53, 21.74], [3.897, 5.081, 25.661], [2.531, 5.078, 24.185], [4.169, 6.836, 21.598], [8.13, 6.926, 19.999], [1.088, 5.075, 25.707], [3.897, 1.578, 25.659], [9.147, 5.076, 25.658], [1.418, 6.827, 23.896], [10.53, 5.043, 21.803], [9.197, 3.325, 23.698], [6.34, 8.574, 25.705], [2.239, 1.766, 18.222], [6.669, 3.324, 23.896], [0.518, 6.052, 15.546], [5.195, 10.324, 25.286], [1.584, 1.546, 20.158], [2.884, 6.735, 20.068], [6.339, 1.574, 25.708], [2.288, 8.28, 15.264], [1.418, 3.325, 23.898], [1.418, 10.327, 23.897], [7.782, 5.075, 24.181], [5.325, 1.555, 21.784], [2.53, 1.576, 24.185], [9.447, 6.816, 21.586], [8.884, 1.622, 12.71], [7.781, 8.575, 24.182], [4.169, 10.32, 21.598], [2.804, 5.096, 22.081], [6.549, 9.946, 16.156], [3.946, 10.326, 23.701], [5.194, 6.824, 25.285], [6.667, 6.824, 23.894], [3.947, 6.828, 23.701], [10.626, 8.582, 21.712], [8.036, 3.361, 20.013], [1.089, 8.575, 25.709], [6.79, 1.304, 18.331], [2.797, 1.551, 21.927], [9.449, 3.283, 21.522], [5.319, 5.096, 21.693], [8.028, 5.133, 21.976], [1.089, 1.574, 25.709], [2.791, 8.587, 21.948], [6.339, 5.074, 25.707], [5.592, 7.009, 20.067], [5.579, 10.216, 20.026], [6.335, 5.301, 18.214], [0.371, 10.297, 19.842], [2.447, 5.888, 14.594], [3.133, 10.112, 12.089], [0.62, 3.135, 16.921], [4.072, 9.763, 14.144], [8.095, 8.539, 22.096], [0.366, 3.258, 19.997], [5.529, 7.69, 14.328], [7.572, 1.655, 15.118], [9.812, 7.896, 14.548], [8.162, 10.189, 11.862], [2.948, 10.264, 19.956], [8.12, 10.202, 20.096], [6.282, 10.486, 13.476], [1.58, 4.969, 18.296], [9.753, 4.599, 12.433], [7.448, 3.325, 17.256], [4.159, 9.011, 16.944], [9.328, 4.496, 17.451], [10.166, 6.476, 17.798], [2.8, 3.77, 15.678], [4.358, 0.612, 17.905], [9.741, 3.296, 14.547], [8.576, 7.887, 16.654], [1.726, 8.248, 17.965], [1.18, 3.856, 11.534], [6.257, 7.207, 16.606], [3.884, 4.567, 18.126], [8.595, 10.306, 17.754]]}, "run_times": ["melt and quench of 2 cells with the learned potential PET-MAD, 64 runs (174 atoms): 2,395 to 6,739 s each on 4 vCPUs (AMD EPYC, Intel Xeon).", "r²SCAN relaxation, 128 runs (174 atoms): 139 to 1,175 s each on 16 vCPUs (AMD EPYC, Intel Xeon).", "HSE06 single point, 4 runs (174 atoms): 492 to 1,382 s each on 16 vCPUs (AMD EPYC, Intel Xeon)."]}